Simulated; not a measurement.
{"formula": "La3Pd4Cu2", "space_group": "C2/m", "property": "relaxed structure and formation energy", "method": {"name": "r²SCAN", "program": "dft", "known_error": "On alloys and other crystals with few anions or none in our tests, it missed measured formation enthalpies by 0.05 eV per atom and volumes by 1.5% on average. Its competing phases and elements may have used any of our builds. Put on one zero, their energies agreed within 0.13 meV per atom in nine of ten, but about one magnetic run in fifty ended in another state."}, "notes": ["A learned potential took the relaxation's first steps, and DFT finished it. No distortion of lower symmetry was looked for, except any that an order of spins or orbitals brings, so the crystal may be unstable against one.", "The hull is built from a list of measured and predicted phases of these elements, in the same method. Most of those were relaxed by a learned potential and then loosely by DFT, which in a few left the potential's cell as it was.", "In our tests the cohesive energies of 22 transition metals missed by 0.4 eV per atom on average, and a compound carries its elements' errors in proportion.", "The states at the Fermi level are averaged over about 0.1 eV.", "A label such as La1 counts that element's sites, in the structure's order.", "The formation energy is relative to double hcp La, fcc Pd (ferromagnetic in r²SCAN, unlike the real metal; the moments lower that metal by about 10 meV per Pd atom) and fcc Cu.", "Our list of phases has no other structure of this formula, so none was compared."], "structure": {"cell": {"a": 10.965, "b": 4.393, "c": 8.66, "beta": 109.12}, "sites": [["La", "2a", 0, 0, 0], ["La", "4i", 0.3342, 0, 0.3302], ["Pd", "4i", 0.0607, 0, 0.3862], ["Pd", "4i", 0.2854, 0, 0.9337], ["Cu", "4i", 0.3882, 0, 0.7161]], "relaxed_in": "r²SCAN", "before_relaxation": {"source": "a calculated one from the Alexandria database", "space_group": "C2/m", "cell": {"a": 10.995, "b": 4.444, "c": 8.725, "beta": 110.2}, "sites": [["La", "2a", 0, 0, 0], ["La", "4i", 0.3353, 0, 0.3293], ["Pd", "4i", 0.0618, 0, 0.3875], ["Pd", "4i", 0.2842, 0, 0.9333], ["Cu", "4i", 0.3862, 0, 0.7151]]}}, "values": {"formation_energy_eV_per_atom": -0.654, "energy_above_hull_meV_per_atom": 31, "cohesive_energy_eV_per_atom": 4.65, "band_gap_eV": 0.0, "states_at_fermi_level_per_eV_per_atom": 0.38, "unenhanced_sommerfeld_coefficient_mJ_per_K2_per_mol_of_atoms": 0.9, "density_g_per_cm3": 8.17, "volume_Å3_per_atom": 21.9, "magnetic_order": "none", "dimensions_of_bonding": 3, "is_polar": false, "nearest_neighbours_Å": {"Pd–Cu": 2.49, "La–Pd": 3.13}, "neighbours": {"La1": "8 Pd (4 at 3.13, 2 at 3.19 and 2 at 3.36 Å), 4 Cu at 3.22 Å and 2 La at 3.84 Å", "La2": "8 Pd at 3.13 to 3.30 Å, 4 Cu (2 at 3.20 and 2 at 3.21 Å) and 2 La at 3.84 and 3.86 Å", "Pd1": "2 Cu at 2.50 Å, 1 Pd at 2.72 Å and 6 La (2 at 3.19, 2 at 3.21 and 2 at 3.23 Å)", "Pd2": "1 Cu at 2.49 Å, 2 Pd at 2.71 Å and 6 La (4 at 3.13, 1 at 3.30 and 1 at 3.36 Å)", "Cu": "3 Pd (1 at 2.49 and 2 at 2.50 Å) and 6 La (2 at 3.20, 2 at 3.21 and 2 at 3.22 Å)"}, "lowest_mixture_of_other_formulas": [{"formula": "La3Pd5", "space_group": "Fdd2", "share_of_atoms": 0.444, "formation_energy_eV_per_atom": -0.879, "structure_is_by_analogy": true}, {"formula": "LaPdCu4", "space_group": "Cmmm", "share_of_atoms": 0.333, "formation_energy_eV_per_atom": -0.319, "structure_is_from": "our own calculations"}, {"formula": "LaPd", "space_group": "Cmcm", "share_of_atoms": 0.222, "formation_energy_eV_per_atom": -0.844, "structure_is_from": "the Materials Project"}], "energy_above_that_mixture_meV_per_atom": 31}, "notes_on_the_results": {"notes": ["The relaxed crystal is itself among the listed phases, one from Alexandria.", "No lower state came from starting with parallel or opposed spins."]}, "run_times": {"relaxation_and_ground_state": ["The learned potential PET-MAD, first guess at the structure, which DFT may not use (9 atoms): 17 s on 4 vCPUs (AMD EPYC).", "r²SCAN single point, 3 runs (9 atoms): from 15 s (180 k-points, light settings) to 17 s (50 k-points, spin-polarised) on 4 vCPUs (AMD EPYC), summing to 48 s.", "r²SCAN single point, 9 runs: from 8 s (9 atoms, 180 k-points, spin-polarised, light settings) to 30 s (18 atoms, 96 k-points, spin-polarised, light settings) on 16 vCPUs (AMD EPYC), summing to 2.3 min.", "r²SCAN relaxation (9 atoms, 240 k-points, 6 steps): 20 s on 16 vCPUs (AMD EPYC).", "r²SCAN single point with band energies (9 atoms, 240 k-points, bands at 314 k-points): 21 s on 16 vCPUs (AMD EPYC).", "Together these used 52 vCPU-minutes."]}}